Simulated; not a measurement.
{"formula": "Y3Au7Al4", "space_group": "C2/m", "property": "optical response and colour of a metal", "method": {"name": "r²SCAN", "program": "dft", "known_error": "In our tests on 21 metals, its reflectance near 633 nm missed the measured one by 4 percentage points in the median, but by 19 to 28 in copper, TiN and AuAl₂, and in an earlier test by 38 in VN."}, "notes": ["The spectrum is that of independent particles, without local fields or spin–orbit coupling. The free electrons' damping isn't calculated, but taken as 0.1 eV. The transitions between bands are smeared by 0.1 eV, and their lifetimes, which would smooth peaks and dips, are left out.", "A reflectance is a flat surface's at normal incidence, and the colour is that of its mirror reflection in daylight. They and ε are means over polarisations. The film is free-standing and has that mean ε, and the sunlight is AM1.5G. The sphere is far smaller than the wavelength, and a value for a range is a mean over photon energy.", "r²SCAN puts the filled d bands of Au too high, so any transitions from them begin too low, in a true metal by some tenths of an eV.", "The lowest plasmon is taken as the first energy at which ε₁ rises through zero with an ε₂ under 2, or under 5 if that zero is sharp. The strongest peak of energy loss can lie far higher. Over 8 eV ε₁ often grazes zero, so the plasmon can be many eV wide, and another zero could have counted. Its energy hasn't been tested against measurement."], "structure": {"cell": {"a": 16.263, "b": 4.345, "c": 9.463, "beta": 125.68}, "sites": [["Y", "2a", 0, 0, 0], ["Y", "4i", 0.3182, 0, 0.3236], ["Au", "2c", 0, 0, 0.5], ["Au", "4i", 0.137, 0, 0.4014], ["Au", "4i", 0.3166, 0, 0.9416], ["Au", "4i", 0.4961, 0, 0.271], ["Al", "4i", 0.1297, 0, 0.8534], ["Al", "4i", 0.3249, 0, 0.6833]], "relaxed_in": "r²SCAN", "starting_structure": "a calculated one from the Alexandria database"}, "values": {"unscreened_plasma_energy_of_free_electrons_eV": 3.69, "least_unscreened_plasma_energy_over_polarisations_eV": 2.97, "polarisation_of_plasmon_and_onset": "in the direction in which the crystal conducts best", "lowest_plasmon_eV": 12.94, "interband_onset_eV": null, "reflectance_percent": {"450 nm": 54, "550 nm": 58, "633 nm": 61, "650 nm": 61}, "permittivity_at_633_nm": {"ε1": -6.7, "ε2": 17}, "interband_ε2": {"0.5 eV": 83, "0.75 eV": 57, "1 eV": 41, "1.25 eV": 31, "1.5 eV": 25, "2 eV": 17, "3 eV": 8.3, "5 eV": 7.7}, "plasmonic_quality_−ε1/ε2_at_633_nm": 0.39, "colour_CIELAB": {"L*": 81, "a*": 1, "b*": 4, "C*": 4}, "sunlight_absorbed_by_an_opaque_piece_percent": 37, "daylight_through_a_10_nm_film_percent": 28, "width_of_hyperbolic_range_eV": 0.0, "absorption_of_a_small_sphere_in_water_um2_per_um3": {"400 to 700 nm": 21, "700 to 1350 nm": 4.8}, "mean_interband_ε2_from_800_to_2500_nm": 45}, "ground_state": {"method": "r²SCAN", "program": "dft", "energy_above_hull_meV_per_atom": 48, "magnetic_order": "none"}, "notes_on_the_results": {"notes": ["The free electrons' plasma energy is 3.69 eV (4.6 along b, 3.3 at 4° from c and 3.0 nearly perpendicular to the bc plane). The plasmon is given for light polarised in the direction in which the crystal conducts best. That polarisation's ε₁ first rises through zero at 3.70 eV, but with an ε₂ of 7.4 that is too damped to count as a plasmon. The lowest zero that is sharp, or has little loss, is the plasmon at 12.94 eV.", "For light polarised in the direction in which the crystal conducts best, the ε₂ of the transitions between bands is already over 1 at 0.3 eV, the lowest energy that is looked at, so no onset is given. A clear window, in which it stays under 1 just above the plasmon, is looked for only where the plasmon lies under 5 eV.", "At 633 nm, depending on the polarisation, the reflectance runs from 57 to 63%, a contrast of 7 points by the unrounded values.", "The absorption of a small sphere of it in water has no strong, clear peak between 0.5 and 5 eV, but rises to 64 μm² per μm³ by 5 eV. The sphere's plasmon needs ε₁ near −3.5 and a small ε₂.", "From 3.38 eV to 4.99 eV, ε₁ is negative for one polarisation and positive for another. But to count as hyperbolic it has to be larger in size than ε₂ in both, and no such range is 0.05 eV wide. Within that stretch it comes nearest at 4.48 eV, where ε is −1.1 + 8.4i at 3° from a and 1.1 + 7.7i nearly perpendicular to the ab plane."]}, "run_times": {"this_property": ["r²SCAN single point with independent-particle optics (14 atoms, 240 k-points, 120-point k-mesh for the optics, 185 bands, k·p interpolation between the k-points): 54 s on 16 vCPUs (AMD EPYC)."]}}